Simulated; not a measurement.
{"formula": "CaCoCl4", "space_group": "Cmcm", "property": "relaxed structure and formation energy", "method": {"name": "r²SCAN+U+rVV10 (U = 2.3 eV on Co)", "program": "dft", "known_error": "On oxides and halides with a U in our tests, it missed measured formation enthalpies by 0.03 eV per atom and volumes by 2% on average. Its competing phases and elements may have used any of our builds. Put on one zero, their energies agreed within 0.13 meV per atom in nine of ten, but about one magnetic run in fifty ended in another state."}, "notes": ["A learned potential took the relaxation's first steps, and DFT finished it. No distortion of lower symmetry was looked for, except any that an order of spins or orbitals brings, so the crystal may be unstable against one.", "The hull is built from a list of measured and predicted phases of these elements, in the same method. Most of those were relaxed by a learned potential and then loosely by DFT, which in a few left the potential's cell as it was.", "The energies of the metals with a U, and of O₂, F₂ and Cl₂, each have a shift that is fitted to measured formation enthalpies.", "A label such as Cl1 counts that element's sites, in the structure's order.", "The formation energy is relative to fcc Ca, Co's fitted energy and Cl₂'s fitted energy.", "Our list of phases has no other structure of this formula, so none was compared.", "Its gap is called direct or indirect in the zone of the magnetic cell, which is twice as large as the crystal's primitive cell and folds its bands.", "In our tests on five chlorides and bromides, the gap in r²SCAN with a U was up to 1.5 eV too narrow.", "r²SCAN+U+rVV10 can choose the wrong magnetic order, or give one to a crystal that really has none."], "caution": "Some of these results are doubtful; see the notes after them.", "structure": {"cell": {"a": 7.455, "b": 9.752, "c": 8.511}, "sites": [["Ca", "4a", 0, 0, 0], ["Co", "4c", 0, 0.3781, 0.25], ["Cl", "8f", 0, 0.2755, 0.0125], ["Cl", "8g", 0.2373, 1.0053, 0.25]], "relaxed_in": "r²SCAN+U+rVV10 (U = 2.3 eV on Co)", "before_relaxation": {"source": "a calculated one from the Alexandria database", "space_group": "Cmcm", "cell": {"a": 7.398, "b": 10.579, "c": 8.6}, "sites": [["Ca", "4a", 0, 0, 0], ["Co", "4c", 0, 0.3614, 0.25], ["Cl", "8f", 0, 0.2558, 0.0258], ["Cl", "8g", 0.2456, 0.9886, 0.25]]}}, "values": {"formation_energy_eV_per_atom": -1.827, "energy_above_hull_meV_per_atom": 70, "band_gap_eV": 3.33, "gap_is_direct": false, "least_direct_gap_eV": 3.35, "density_g_per_cm3": 2.59, "volume_Å3_per_atom": 25.78, "magnetic_order": "antiferromagnetic", "kind_of_order_is_decided_in_this_method": true, "net_moment_μB_per_formula_unit": 0.0, "dimensions_of_bonding": 3, "is_polar": false, "nearest_neighbours_Å": {"Co–Cl": 2.26, "Ca–Cl": 2.69}, "neighbours": {"Ca": "6 Cl (2 at 2.69 and 4 at 2.77 Å) [CaCl₆ octahedron, angles 79 to 101°]", "Co": "4 Cl (2 at 2.26 and 2 at 2.32 Å) [CoCl₄ tetrahedron, angles 104 to 127°]", "Cl1": "1 Co at 2.26 Å and 1 Ca at 2.69 Å", "Cl2": "1 Co at 2.32 Å and 2 Ca at 2.77 Å"}, "lowest_mixture_of_other_formulas": [{"formula": "CoCl2", "space_group": "R-3m", "share_of_atoms": 0.5, "formation_energy_eV_per_atom": -1.06, "structure_is_from": "the Materials Project"}, {"formula": "CaCl2", "space_group": "Pbca", "share_of_atoms": 0.5, "formation_energy_eV_per_atom": -2.734, "structure_is_by_analogy": true}], "energy_above_that_mixture_meV_per_atom": 70}, "notes_on_the_results": {"notes": ["The lowest orders that were compared lie within 1 meV per magnetic atom of each other, so in this method the crystal would order only below about 10 K, if at all, unless other pairs of spins couple more strongly.", "Through its 6 Cl, Ca shares edges with 2 Ca, and corners with 6 Co. Through its 4 Cl, Co shares corners with 6 Ca.", "The CaCl₂ in the mixture lies 10 meV per atom below a measured form, which is in space group Pnnm (COD 1011280).", "Occupations of the d shells' natural orbitals, out of 1 for each spin, with U = 2.3 eV on Co: Co, majority 1.00 × 4, 0.99 and minority 0.99 × 2, 0.13, 0.10, 0.08.", "The electrons with a U may settle in several states, and this is the lowest that a search found in this cell."]}, "run_times": {"relaxation_and_ground_state": ["The learned potential PET-OMat, first guess at the structure, which DFT may not use (12 atoms): 11 s on 4 vCPUs (Intel Xeon).", "r²SCAN+U+rVV10 single point, 15 runs: from 7 s (12 atoms, 24 k-points, light settings) to 27 s (12 atoms, 60 k-points, spin-polarised, light settings) on 4 vCPUs (Intel Xeon), summing to 3.9 min.", "r²SCAN+U+rVV10 single point, 14 runs (spin-polarised): from 8 s (24 atoms, 12 k-points, light settings) to 50 s (24 atoms, 96 k-points) on 16 vCPUs, summing to 3.7 min.", "r²SCAN+U+rVV10 search for the lowest filling of the orbitals (12 atoms, 8 k-points, spin-polarised, light settings): 65 s on 4 vCPUs (Intel Xeon).", "r²SCAN+U+rVV10 search for the lowest filling of the orbitals (24 atoms, 9 k-points, spin-polarised, light settings): 15 s on 16 vCPUs (AMD EPYC).", "r²SCAN+U+rVV10 relaxation, 4 runs (spin-polarised): from 9 s (12 atoms, 32 k-points, 2 steps) to 19 s (24 atoms, 16 k-points, 2 steps) on 16 vCPUs, summing to 64 s.", "r²SCAN+U+rVV10 single point with band energies, 2 runs (24 atoms, 96 k-points, spin-polarised): 51 s (bands at 34 k-points) and 86 s (bands at 80 k-points) on 16 vCPUs (Intel Xeon).", "Together these used 2.3 vCPU-hours."]}}